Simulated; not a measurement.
{"formula": "Ti7Pd", "space_group": "I4/mmm", "property": "relaxed structure and formation energy", "method": {"name": "r²SCAN", "program": "dft", "known_error": "On alloys and other crystals with few anions or none in our tests, it missed measured formation enthalpies by 0.05 eV per atom and volumes by 1.5% on average. Its competing phases and elements may have used any of our builds. Put on one zero, their energies agreed within 0.13 meV per atom in nine of ten, but about one magnetic run in fifty ended in another state."}, "notes": ["A learned potential took the relaxation's first steps, and DFT finished it. No distortion of lower symmetry was looked for, except any that an order of spins or orbitals brings, so the crystal may be unstable against one.", "The hull is built from a list of measured and predicted phases of these elements, in the same method. Most of those were relaxed by a learned potential and then loosely by DFT, which in a few left the potential's cell as it was.", "In our tests the cohesive energies of 22 transition metals missed by 0.4 eV per atom on average, and a compound carries its elements' errors in proportion.", "The states at the Fermi level are averaged over about 0.1 eV.", "A label such as Ti1 counts that element's sites, in the structure's order.", "The formation energy is relative to ω-Ti (lower in r²SCAN than its usual form) and fcc Pd (ferromagnetic in r²SCAN, unlike the real metal; the moments lower that metal by about 10 meV per Pd atom).", "Our list of phases has no other structure of this formula, so none was compared.", "r²SCAN can give a metal moments that are too large, or that the real one lacks, and can choose the wrong order."], "values": {"formation_energy_eV_per_atom": -0.117, "energy_above_hull_meV_per_atom": 54, "cohesive_energy_eV_per_atom": 4.73, "band_gap_eV": 0.0, "states_at_fermi_level_per_eV_per_atom": 0.73, "unenhanced_sommerfeld_coefficient_mJ_per_K2_per_mol_of_atoms": 1.71, "density_g_per_cm3": 5.44, "volume_Å3_per_atom": 16.85, "magnetic_order": "antiferromagnetic", "kind_of_order_is_decided_in_this_method": true, "net_moment_μB_per_formula_unit": 0.0, "dimensions_of_bonding": 3, "is_polar": false, "nearest_neighbours_Å": {"Ti–Ti": 2.78, "Ti–Pd": 2.79}, "neighbours": {"Ti1": "10 Ti (8 at 2.79 and 2 at 3.19 Å) and 4 Pd at 3.23 Å", "Ti2": "13 Ti (8 at 2.78 to 2.83 and 5 at 3.19 to 3.23 Å) and 1 Pd at 3.27 Å", "Ti3": "12 Ti (6 at 2.78 to 2.83 and 6 at 3.21 to 3.25 Å) and 2 Pd at 2.79 Å", "Pd": "14 Ti (8 at 2.79, 4 at 3.23 and 2 at 3.27 Å)"}, "lowest_mixture_of_other_formulas": [{"formula": "Ti3Pd", "space_group": "Pm-3n", "share_of_atoms": 0.5, "formation_energy_eV_per_atom": -0.342, "structure_is_from": "the Materials Project"}, {"formula": "Ti", "share_of_atoms": 0.5}], "energy_above_that_mixture_meV_per_atom": 54}, "structure": {"cell": {"a": 4.568, "c": 12.919}, "sites": [["Ti", "2a", 0, 0, 0], ["Ti", "4e", 0, 0, 0.2467], ["Ti", "8g", 0, 0.5, 0.1243], ["Pd", "2b", 0, 0, 0.5]], "relaxed_in": "r²SCAN", "before_relaxation": {"source": "a calculated one from the Alexandria database", "space_group": "I4/mmm", "cell": {"a": 4.477, "c": 13.317}, "sites": [["Ti", "2a", 0, 0, 0], ["Ti", "4e", 0, 0, 0.2429], ["Ti", "8g", 0, 0.5, 0.1231], ["Pd", "2b", 0, 0, 0.5]]}}, "run_times": {"relaxation_and_ground_state": ["The learned potential PET-MAD, first guess at the structure, which DFT may not use (8 atoms): 11 s on 4 vCPUs (AMD EPYC).", "r²SCAN single point (8 atoms, 75 k-points, spin-polarised): 1.9 min on 4 vCPUs (Intel Xeon).", "r²SCAN relaxation, 8 runs (spin-polarised): from 6 s (8 atoms, 288 k-points, 4 steps) to 35 s (16 atoms, 144 k-points, 9 steps) on 16 vCPUs, summing to 2.3 min.", "r²SCAN single point, 26 runs: from 7 s (8 atoms, 243 k-points, light settings) to 77 s (8 atoms, 800 k-points, spin-polarised) on 4 vCPUs, summing to 12 min.", "r²SCAN single point, 7 runs (spin-polarised): from 14 s (16 atoms, 392 k-points) to 2.3 min (32 atoms, 64 k-points, light settings) on 16 vCPUs, summing to 4.5 min.", "r²SCAN single point with band energies (16 atoms, 392 k-points, bands at 103 k-points, spin-polarised): 34 s on 16 vCPUs (Intel Xeon).", "Together these used 2.9 vCPU-hours."]}}